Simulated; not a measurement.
{"formula": "BaSb2", "space_group": "P2_1/m", "property": "phonon-limited electrical resistivity", "method": {"name": "An attempt at harmonic phonons and their coupling to the electrons by linear response in PBEsol, with spin–orbit coupling", "program": "dft", "known_error": "In our tests on 16 heavy metals it gave 0.6 to 1.3 times the measured resistivities, and typically 0.85 times."}, "notes": ["The second relaxation and the linear response have no dispersion forces.", "The second relaxation has no spin–orbit coupling.", "It's in PBEsol since we don't run r²SCAN's linear response with spin–orbit coupling."], "caution": "The crystal's structure or ground state is in some doubt; see the notes after the results.", "values": {"resistivity_300K_microohm_cm": null}, "structure": {"cell": {"a": 5.194, "b": 4.388, "c": 9.469, "beta": 101.13}, "sites": [["Ba", "2e", 0.0859, 0.25, 0.2152], ["Sb", "2e", 0.4536, 0.25, 0.8965], ["Sb", "2e", 0.6704, 0.25, 0.4782]], "relaxed_in": "r²SCAN+rVV10", "starting_structure": "a calculated one from the Materials Project"}, "ground_state": {"method": "r²SCAN+rVV10", "program": "dft", "energy_above_hull_meV_per_atom": 0, "magnetic_order": "none"}, "notes_on_the_results": {"notes": ["No value is given. In PBEsol it has an imaginary harmonic phonon, of 1.2i meV at q = (0.33, 0, 0.33) in the reciprocal axes of the cell that is given, which is small enough to be an error of the meshes or the functional. In that phonon, Sb has 82% of the atoms' mean square displacement and Ba 18%. That displacement is 100% in the plane of a and c. Sb moves almost rigidly with its nearest neighbours (Sb). The interpolated phonons have a larger imaginary one, of 1.6i meV, which may be a real instability or the interpolation's fault. There were 2 runs, in which the phonons' mesh, the k-points and the Fermi surface's mesh stood for supercells of the following widths. At 11, 34 and 91 Å, a calculated phonon was imaginary, at 1.3i meV. At 11, 45 and 91 Å, a calculated phonon was imaginary, at 1.2i meV. For the linear response, the crystal was first relaxed again in PBEsol, where its volume is 4.6% smaller and its cell's proportions change by 4%.", "The remaining notes are on the crystal's structure and ground state.", "The ground state's bands, in r²SCAN+rVV10, touch or overlap only slightly, and that functional can close a real gap."]}, "run_times": {"this_property": ["PBEsol single point, 2 runs (6 atoms): 6 s (48 k-points) and 18 s (432 k-points) on 4 vCPUs (AMD EPYC).", "PBEsol relaxation (6 atoms, 196 k-points, 8 steps): 12 s on 16 vCPUs (AMD EPYC).", "PBEsol+SOC DFPT electron–phonon coupling with its ground state, Boltzmann resistivity and Eliashberg equations, completed despite an imaginary phonon, 2 runs (6 atoms, 9-point q-mesh, 4,608-point fine k- and q-mesh): 71 min (243 k-points) and 76 min (576 k-points) on 60 vCPUs (Intel Xeon).", "Together these used 146 vCPU-hours."]}}